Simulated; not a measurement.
{"formula": "LiAl(NH2)4", "space_group": "P2_1/c", "property": "point defect", "of": {"defect": "N vacancy", "site": ["N", "4e", 0.2063, 0.5404, 0.2252]}, "method": {"name": "HSE06 supercell at one k-point, with the atoms held where r²SCAN+rVV10 left them after a search in PBEsol, and corrected for its size", "program": "VASP 6.6.1, with our DFT code for the band gap and the permittivities, and pydefect 0.10.1 for the correction", "known_error": "Seven anion vacancies' levels were 0.5 eV from measured ones on average."}, "notes": ["Charges from +3 to +1 were calculated, in a supercell of 112 atoms whose images lie 10.1 Å apart. There, at one mean-value k-point, away from Γ, VASP relaxed eight defect structures with PBEsol, and then, with r²SCAN+rVV10, the best at each charge that the defect held. A relaxation stops, often at its first step in the second functional, once it is predicted to gain under 4 meV more in the first or 8 meV in the second, and that gain is counted. One that runs out of steps may have up to 50 meV left. The size correction (after Kumagai and Oba) uses a static permittivity of 3.7 to 4.4 by axis. Of three sites it is on the one that is lowest at a charge of +3, by 0.07 and 0.30 eV in PBEsol. Its other charges were started only there, and on another site its levels may differ. Of the four sites that N has, only three were calculated.", "Only the nearest neighbours are listed, so longer bonds may be left out.", "The remaining notes are on the crystal's structure and ground state.", "The gap in r²SCAN+rVV10 is typically 20 to 30% too narrow, by our tests."], "caution": "Some of these results are doubtful; see the notes after them.", "values": {"host_band_gap_eV": 5.01, "stable_charges": [1, 0], "further_charges_may_be_stable": true, "transition_levels": [{"charges": "+1/0", "above_valence_band_eV": 3.52, "below_conduction_band_eV": 1.48}]}, "structure": {"cell": {"a": 7.173, "b": 7.07, "c": 11.601, "beta": 126.99}, "sites": [["Li", "4e", 0.1507, 0.0384, 0.3772], ["Al", "4e", 0.3631, 0.7373, 0.3569], ["N", "4e", 0.2063, 0.5404, 0.2252], ["N", "4e", 0.2578, 0.7409, 0.969], ["N", "4e", 0.2618, 0.5381, 0.75], ["N", "4e", 0.3113, 0.2382, 0.017], ["H", "4e", 0.1023, 0.6953, 0.4274], ["H", "4e", 0.1421, 0.5592, 0.6422], ["H", "4e", 0.2088, 0.5474, 0.1385], ["H", "4e", 0.2368, 0.2498, 0.5686], ["H", "4e", 0.2461, 0.115, 0.9605], ["H", "4e", 0.2525, 0.0942, 0.7633], ["H", "4e", 0.3657, 0.7203, 0.5742], ["H", "4e", 0.3913, 0.038, 0.2605]], "relaxed_in": "r²SCAN+rVV10", "starting_structure": "a calculated one from the Open Quantum Materials Database"}, "ground_state": {"method": "r²SCAN+rVV10", "program": "our DFT code", "energy_above_hull_meV_per_atom": 0, "magnetic_order": "none"}, "notes_on_the_results": {"notes": ["VASP then ran HSE06 on two of the defect's structures and on the perfect cell, with the atoms held. Those are the states that were stable in r²SCAN or might become so, and the hybrid hasn't tested any other charge. The valence-band top is the perfect cell's highest level, moved by r²SCAN's step from its k-point to the true top, and the gap of 5.0 eV is HSE06's by our DFT code.", "As the Fermi level rises through the gap, the defect's charge goes from +1 to 0. (+1/0) lies 3.52 eV above the valence-band top and 1.48 eV below the conduction-band bottom. No negative state was found to be stable in the gap (but no starting structure put a second electron into the first one's distortion).", "Counting from the valence-band top, the study from r²SCAN+rVV10's energies, in the same gap, has (+1/0) at 2.80 eV. That study's energy at a charge of 0 isn't plain r²SCAN's, whose self-interaction tends to spread a carrier. The trapped electron's energy is taken from its orbital, as calculated in the same structure without that carrier. Not all of that study's levels are settled.", "At a charge of +1, its 2 nearest H (at first 1.02 Å away) move by 0.4 to 0.6 Å inwards. At a charge of 0, with one unpaired electron and 40% of the atoms' spin on one Al, one H atom nearby moves 1.6 Å, into the empty site, and then has 1 H at 0.75 Å, while one other H atom moves 0.9 Å away from the site.", "With self-interaction taken out, the study in r²SCAN traps an electron 2.20 eV from the conduction-band bottom, at a charge of 0. Methods can differ by half an eV or more on such a carrier, even on one structure.", "No run was made at a negative charge, since the search stops where PBEsol shows no level of the defect's own for more electrons, so such a state isn't ruled out.", "HSE06 often makes so wide a gap too narrow, by a few tenths of an eV or, in the widest, by over 2 eV, so levels may lie further from one edge or both than is given, and one just inside the true gap may be missed.", "The remaining notes are on the crystal's structure and ground state.", "Learned potentials relaxed some other structures of this formula and put them higher, and DFT didn't calculate them, so one may still be lower."]}, "run_times": {"this_property": ["Our DFT code, r²SCAN single point, 2 runs (56 atoms): 7 s (96 k-points) and 12 s (24 k-points) on 16 vCPUs.", "Our DFT code, r²SCAN single point with band energies, 3 runs (56 atoms): from 5 s (24 k-points, bands at 5 k-points) to 14 s (48 k-points, bands at 4 k-points) on 16 vCPUs, summing to 28 s.", "Our DFT code, HSE06 single point (56 atoms, 12 k-points): 1.9 min on 16 vCPUs (Intel Xeon).", "Our DFT code, r²SCAN DFPT Γ-point phonons, permittivity and Born charges with their ground state (56 atoms, 24 k-points, further k-points of its own for the field's response): 1.9 min on 16 vCPUs (Intel Xeon).", "pydefect, finite-size charge corrections, 14 runs: 2 to 5 s each on 4 vCPUs, summing to 38 s.", "Its runs, timed or not, include those on the perfect crystal, and the semilocal search for the defect's structures."]}}